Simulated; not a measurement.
{"formula": "Sr4ZnRe2O12", "space_group": "R-3m", "property": "electric field gradients and quadrupole couplings", "method": {"name": "r²SCAN", "program": "dft", "known_error": "In our tests on 74 crystals, 83 quadrupole couplings of various elements lay typically 10% from the measured ones, and within 25% four times in five, though small ones can be far off."}, "notes": ["The gradients are for atoms at rest. Vzz is the tensor's principal value of largest size. A coupling is the size of eQVzz/h, for the isotope's tabulated quadrupole moment Q (Stone, IAEA, INDC(NDS)-0833, 2021). A site's number counts its element's sites in the structure's order. The gradients are calculated with harder PAW data than usual, which can change the gradients at elements other than Re by about a tenth.", "Spin–orbit coupling is left out, which can move the gradients at and beside Re. In our tests it moved some heavy elements' by next to nothing, and Bi's in Bi₂Se₃ by over half.", "The remaining notes are on the crystal's structure and ground state.", "The gap of an oxide of Zn, Cd, In or tetravalent Sn in r²SCAN is often half the real one."], "structure": {"cell": {"a": 5.545, "c": 26.838}, "sites": [["Sr", "6c", 0, 0, 0.1318], ["Sr", "6c", 0, 0, 0.2922], ["Zn", "3a", 0, 0, 0], ["Re", "6c", 0, 0, 0.4213], ["O", "18h", 0.1582, 0.8418, 0.6227], ["O", "18h", 0.1622, 0.8378, 0.4566]], "relaxed_in": "r²SCAN", "starting_structure": "a calculated one from the Materials Cloud three-dimensional crystals database, as copied in the data set Massive Atomic Diversity"}, "values": {"sites": {"Sr1": {"Vzz_1e21_V_per_m2": -1.06, "asymmetry": 0.0, "isotope": "87Sr", "quadrupole_coupling_size_MHz": 7.83, "highest_NQR_line_MHz": 1.31}, "Sr2": {"Vzz_1e21_V_per_m2": -0.54, "asymmetry": 0.0, "isotope": "87Sr", "quadrupole_coupling_size_MHz": 3.98, "highest_NQR_line_MHz": 0.663}, "Zn": {"Vzz_1e21_V_per_m2": 0.165, "asymmetry": 0.0, "isotope": "67Zn", "quadrupole_coupling_size_MHz": 0.485, "highest_NQR_line_MHz": 0.146}, "Re": {"Vzz_1e21_V_per_m2": 4.34, "asymmetry": 0.0, "Vzz_axis": "along c", "isotope": "187Re", "quadrupole_coupling_size_MHz": 204, "highest_NQR_line_MHz": 61.1}, "O1": {"Vzz_1e21_V_per_m2": 4.35, "asymmetry": 0.09, "isotope": "17O", "quadrupole_coupling_size_MHz": 2.69, "highest_NQR_line_MHz": 0.807}, "O2": {"Vzz_1e21_V_per_m2": -1.74, "asymmetry": 0.46, "isotope": "17O", "quadrupole_coupling_size_MHz": 1.07, "highest_NQR_line_MHz": 0.31}}}, "ground_state": {"method": "r²SCAN", "program": "dft", "energy_above_hull_meV_per_atom": 7, "magnetic_order": "none"}, "notes_on_the_results": {"notes": ["By Löwdin's projections, Re's d orbitals hold 4.51 electrons, and dxy + dx²−y² − (dxz + dyz)/2 − dz² is 0.00, with z along the axis of Vzz. These counts move charge from anions to cations, so they compare only between sites with like neighbours, and to about 0.03 electron. A positive imbalance makes Vzz more positive, but uneven p orbitals, which aren't counted, often outweigh it."]}, "run_times": {"this_property": ["r²SCAN single point with electric field gradients (19 atoms, 196 k-points, 800 eV cutoff): 33 s on 4 vCPUs (AMD EPYC).", "r²SCAN single point (19 atoms, 196 k-points): 37 s on 4 vCPUs (AMD EPYC).", "Together these used 4.7 vCPU-minutes."]}}